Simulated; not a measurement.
{"formula": "Ba2YBi2", "space_group": "Ibam", "property": "band gap", "method": {"name": "HSE06, without phonons or spin–orbit coupling", "program": "dft", "known_error": "In our tests HSE06 closed several narrow gaps, of up to 0.3 eV, and an optical one of 0.75 eV. A zero can also be false where the real crystal has a lower symmetry."}, "notes": ["The run keeps the crystal's symmetry, so it could miss a gap that needs orbitals or charges to order.", "The remaining notes are on the crystal's structure and ground state.", "r²SCAN+rVV10 can give a metal moments that are too large, or that the real one lacks, and can choose the wrong order."], "caution": "The crystal's structure or ground state is in some doubt; see the notes after the results.", "structure": {"cell": {"a": 8.323, "b": 14.3, "c": 7.157}, "sites": [["Ba", "8j", 0.1609, 0.3543, 0], ["Y", "4a", 0, 0, 0.25], ["Bi", "8j", 0.2378, 0.1124, 0]], "relaxed_in": "r²SCAN+rVV10", "starting_structure": "a calculated one from the Alexandria database"}, "values": {"band_gap_eV": 0.0, "sizes_of_the_largest_moments_within_atomic_spheres_μB": {"Y": 0.34}}, "ground_state": {"method": "r²SCAN+rVV10", "program": "dft", "energy_above_hull_meV_per_atom": 107, "band_gap_eV": 0.0, "band_gap_with_spin_orbit_eV": 0.0, "magnetic_order": "antiferromagnetic", "kind_of_order_is_decided_in_this_method": false}, "notes_on_the_results": {"notes": ["The remaining notes are on the crystal's structure and ground state.", "The magnetic order is undecided, since the lowest states are too close to rank with confidence."]}, "run_times": {"this_property": ["HSE06 single point with band energies (20 atoms, 12 k-points, bands at 9 k-points, spin-polarised): 61 s on 32 vCPUs (Intel Xeon)."]}}